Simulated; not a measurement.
{"material": "amorphous SiO₂/largely crystalline HfO₂ with an oxide layer of 75% Ca and 25% Ti", "family": "dipole layers between amorphous silica and largely crystalline hafnia", "design": {"dopant": "Ti", "codopant": "Ca", "share": 75}, "added_cations_1e14_per_cm2": {"Ca": 5.44, "Ti": 1.81}, "method": "Learned potentials made this structure. NEP89 quenched the two films, and PET-MAD relaxed them, and then, with every mass set to 25 u, melted the middle of the stack at 5000 K, held it at 3200 K for 4.5 ps, cooled it to 1400 K in 9 ps and then to 100 K, and relaxed it. r²SCAN at 500 eV (PAW, Γ point, dipole correction) then relaxed it for up to 12 steps, towards 0.12 eV/Å. Atoms tagged 0 stayed where the potentials put them, and those tagged 2 moved as one body. The undoped stacks' and crystalline oxides' values were calculated beforehand in the DFT code, with the same PAW files. A threshold shift is the vacuum step of a blank, which is the same stack with a layer of HfO₂, less this stack's.", "check_against_measurements": "This method missed its check: for six elements, differences between mean shifts were 0.32 V off, where 0.25 was allowed and predicting no change gives 0.44. That supports a large change's direction, and not its size. The other quantities are unchecked. No measured shift was compared for Ca. Measured with Ti alone, in other stacks: about +0.25 V for 1 nm of its oxide (Maeng et al., Applied Physics Letters 96, 082905, 2010).", "limits": "There is no silicon channel, gate metal or fixed charge, and the layer was put at the interface by hand. The potentials have no explicit long-range electrostatics. PET-MAD's energies favour large dipoles more than r²SCAN's do, so it probably exaggerates differences between layers. The slab's free faces can set its gap. The melt's height is fixed by an assumed volume for each oxide, which the added thickness mostly repeats.", "note": "This is one small glass. Its step scatters from glass to glass by 0.6 to 1.2 V, depending on the layer, so only the mean of many is a prediction. A state's shares are as the DFT code divides it among the atoms, and another division would give other shares.", "zero_of_the_shifts": "The blank only adds HfO₂ to HfO₂, which should shift nothing, yet its vacuum step lies 0.26 ± 0.05 V from that of the stack with no layer, for an unknown cause. So the zero of these shifts is unsure by about that much, and those from the blank were mostly more negative than the measured ones.", "threshold_shift_of_all_cells_V": {"mean": -0.563, "standard_error": 0.072, "cells": 128, "mean_from_the_stack_with_no_layer": -0.298}, "r2SCAN": {"vacuum_step_hafnia_less_silica_eV": -0.834, "slab_gap_eV": 3.473, "highest_filled_state_shares": {"O": 0.95, "Si": 0.0, "Hf": 0.04, "Ca": 0.01, "Ti": 0.0}, "lowest_empty_state_shares": {"O": 0.2, "Si": 0.0, "Hf": 0.02, "Ca": 0.02, "Ti": 0.76}, "threshold_shift_V": -0.856, "largest_force_left_eV_per_angstrom": 0.072, "dopants": {"Ca": {"effective_coordination_number": 5.12, "oxygen_bond_angstrom": 2.355, "share_of_its_oxygens_on_Si": 0.13, "share_of_its_oxygens_on_Hf": 0.78}, "Ti": {"effective_coordination_number": 3.95, "oxygen_bond_angstrom": 1.873, "share_of_its_oxygens_on_Si": 0.12, "share_of_its_oxygens_on_Hf": 0.5}}, "Si_O_Si_bridges": 46, "oxygens_on_one_Si": 4, "O_O_bonds": 0}, "structure_from_the_learned_potentials": {"cell_angstrom": [10.5, 10.5, 29.0], "elements": "O O O O O O O O O Si O O Si Si O Si Si Si O O O O O O O Si O O O O O Si O O O O O O O O O O Si Si Si O Si O O O Si O O O Si Si O O Si Si Si O Si O Si Si O O Si O Si Si O Hf O O O O O O O Hf Hf O O O Hf Hf O Hf O O O Hf Hf O Hf O O O Hf O O O O O O Hf O O O O Hf O O Hf O Hf Hf O O O O Hf O Hf O O O O O Hf O Hf Hf O Hf Hf O Hf O Hf O O Ca O Ca Ti Ca O O O O Ca O O O O Ti Ca O Ca", "tags": "100100010010101110101101110110001101111000110010000000101110111110110000222121121221112121122211111112121211212221111122122112111222221221222122111111111111111111", "positions_angstrom": [[2.016, 2.708, 10.44], [7.977, 2.748, 7.05], [0.426, 9.484, 7.633], [2.191, 9.153, 12.385], [2.584, 2.646, 5.923], [4.185, 0.449, 6.384], [9.515, 9.741, 5.446], [1.548, 5.747, 9.982], [2.039, 4.202, 7.949], [7.746, 1.691, 8.246], [0.129, 0.131, 13.053], [6.371, 1.012, 7.789], [2.26, 1.253, 9.661], [0.568, 9.525, 6.006], [5.717, 4.241, 13.907], [5.466, 5.56, 9.734], [1.39, 6.067, 11.538], [9.56, 9.828, 8.42], [4.112, 8.604, 10.66], [1.297, 8.131, 5.509], [8.558, 6.146, 10.317], [6.675, 9.468, 10.407], [8.597, 4.931, 5.809], [8.338, 8.196, 12.051], [7.637, 2.201, 9.769], [3.122, 2.174, 11.557], [0.085, 3.268, 6.421], [8.969, 5.516, 12.816], [9.207, 3.047, 11.755], [8.351, 9.051, 7.665], [9.152, 0.88, 8.25], [5.559, 10.349, 7.042], [4.055, 3.218, 12.253], [0.161, 7.126, 11.708], [2.138, 6.81, 7.685], [1.248, 0.241, 10.477], [9.362, 9.4, 9.977], [6.629, 2.659, 12.089], [10.224, 3.405, 14.167], [9.245, 4.48, 8.393], [2.243, 1.184, 8.075], [7.773, 6.522, 7.76], [9.076, 6.759, 11.719], [3.494, 8.189, 12.133], [9.147, 3.828, 6.884], [1.614, 5.299, 5.626], [5.543, 3.84, 12.369], [8.038, 7.598, 5.423], [1.598, 0.23, 5.673], [6.657, 4.666, 9.02], [1.607, 3.85, 6.431], [4.051, 5.562, 8.943], [10.165, 6.702, 6.789], [6.602, 9.758, 5.902], [7.952, 2.09, 11.344], [1.216, 6.734, 6.35], [2.381, 1.274, 12.7], [5.947, 7.101, 9.677], [5.447, 8.644, 9.736], [2.69, 1.112, 6.506], [9.938, 4.123, 12.76], [2.775, 6.688, 12.065], [8.146, 9.518, 11.066], [3.737, 1.101, 10.433], [1.426, 0.03, 12.117], [8.066, 5.465, 8.94], [5.508, 5.048, 11.281], [8.18, 0.511, 11.765], [8.619, 6.443, 6.387], [5.19, 9.317, 8.274], [2.451, 5.576, 8.697], [8.099, 9.102, 6.053], [5.535, 4.021, 21.759], [4.066, 7.522, 23.147], [2.77, 2.275, 23.522], [5.104, 9.492, 16.075], [5.212, 9.272, 23.572], [6.82, 5.759, 19.873], [0.897, 4.696, 12.267], [8.065, 4.023, 21.569], [1.661, 7.744, 17.805], [6.652, 5.772, 22.05], [1.401, 2.275, 22.047], [1.659, 2.316, 19.853], [4.19, 5.776, 19.578], [1.898, 0.477, 17.895], [1.402, 9.274, 22.045], [10.372, 0.894, 14.899], [10.463, 2.272, 23.573], [3.129, 0.516, 19.505], [6.838, 7.549, 17.921], [2.771, 9.276, 23.519], [2.769, 5.778, 23.521], [4.065, 0.522, 23.15], [8.194, 4.206, 19.49], [4.153, 9.247, 19.574], [3.087, 4.087, 19.416], [0.258, 9.747, 15.981], [4.261, 2.354, 19.752], [1.832, 4.022, 17.69], [5.705, 2.299, 18.234], [2.815, 7.524, 21.562], [1.635, 9.308, 19.901], [5.21, 5.771, 23.572], [9.3, 5.843, 19.692], [8.02, 5.775, 23.526], [7.159, 2.253, 19.818], [5.518, 9.216, 18.021], [0.285, 4.024, 21.76], [6.876, 9.278, 19.873], [0.286, 7.524, 21.759], [10.464, 9.274, 23.572], [9.316, 7.523, 23.152], [9.631, 3.496, 18.268], [3.204, 3.381, 15.245], [5.609, 5.841, 18.105], [4.322, 7.478, 17.773], [0.358, 9.343, 18.181], [4.064, 4.021, 23.15], [8.066, 0.523, 21.568], [9.422, 9.239, 19.706], [8.022, 2.275, 23.527], [8.067, 7.522, 21.568], [0.67, 2.224, 18.068], [1.754, 5.755, 19.929], [6.653, 2.274, 22.052], [9.795, 0.762, 18.313], [0.983, 2.136, 16.043], [7.045, 4.097, 17.819], [2.815, 0.524, 21.563], [5.537, 0.524, 21.76], [9.318, 0.522, 23.151], [0.287, 0.523, 21.756], [1.4, 5.775, 22.046], [2.951, 7.521, 19.366], [5.212, 2.272, 23.577], [6.653, 9.273, 22.049], [8.164, 0.346, 19.452], [5.539, 7.522, 21.759], [9.315, 4.023, 23.154], [8.021, 9.276, 23.525], [8.293, 7.559, 19.352], [2.813, 4.024, 21.566], [10.462, 5.774, 23.575], [8.671, 3.648, 15.994], [8.597, 1.427, 15.306], [4.226, 7.442, 15.356], [4.878, 3.938, 15.561], [0.391, 7.413, 15.665], [5.619, 2.287, 16.075], [9.602, 7.747, 17.706], [5.386, 5.634, 16.069], [4.494, 3.94, 17.796], [3.304, 1.07, 16.057], [10.375, 5.189, 16.081], [4.493, 8.248, 13.34], [4.469, 0.684, 17.955], [6.97, 0.422, 17.812], [1.501, 4.391, 15.69], [0.35, 5.775, 18.226], [2.217, 5.958, 15.343], [6.701, 0.387, 15.429]]}, "structure_after_r2SCAN": {"cell_angstrom": [10.5, 10.5, 29.0], "elements": "O O O O O O O O O Si O O Si Si O Si Si Si O O O O O O O Si O O O O O Si O O O O O O O O O O Si Si Si O Si O O O Si O O O Si Si O O Si Si Si O Si O Si Si O O Si O Si Si O Hf O O O O O O O Hf Hf O O O Hf Hf O Hf O O O Hf Hf O Hf O O O Hf O O O O O O Hf O O O O Hf O O Hf O Hf Hf O O O O Hf O Hf O O O O O Hf O Hf Hf O Hf Hf O Hf O Hf O O Ca O Ca Ti Ca O O O O Ca O O O O Ti Ca O Ca", "tags": "100100010010101110101101110110001101111000110010000000101110111110110000222121121221112121122211111112121211212221111122122112111222221221222122111111111111111111", "positions_angstrom": [[2.21, 2.76, 10.461], [7.977, 2.748, 7.05], [0.426, 9.484, 7.633], [2.138, 9.193, 12.382], [2.584, 2.646, 5.923], [4.185, 0.449, 6.384], [9.515, 9.741, 5.446], [1.531, 5.756, 9.97], [2.039, 4.202, 7.949], [7.746, 1.691, 8.246], [0.125, 0.34, 12.972], [6.371, 1.012, 7.789], [2.353, 1.296, 9.661], [0.568, 9.525, 6.006], [5.821, 4.416, 13.939], [5.464, 5.572, 9.736], [1.391, 6.137, 11.514], [9.56, 9.828, 8.42], [4.044, 8.662, 10.566], [1.297, 8.131, 5.509], [8.571, 6.242, 10.247], [6.662, 9.494, 10.41], [8.597, 4.931, 5.809], [8.339, 8.254, 12.041], [7.586, 2.217, 9.75], [3.296, 2.146, 11.56], [0.085, 3.268, 6.421], [8.908, 5.552, 12.677], [9.339, 3.093, 11.525], [8.351, 9.051, 7.665], [9.152, 0.88, 8.25], [5.559, 10.349, 7.042], [4.288, 3.075, 12.337], [0.155, 7.189, 11.667], [2.138, 6.81, 7.685], [1.305, 0.328, 10.468], [9.362, 9.419, 9.978], [6.848, 2.835, 12.16], [10.014, 3.504, 14.018], [9.245, 4.48, 8.393], [2.243, 1.184, 8.075], [7.773, 6.522, 7.76], [9.072, 6.836, 11.654], [3.473, 8.27, 12.054], [9.147, 3.828, 6.884], [1.614, 5.299, 5.626], [5.67, 3.923, 12.426], [8.038, 7.598, 5.423], [1.598, 0.23, 5.673], [6.657, 4.666, 9.02], [1.607, 3.85, 6.431], [4.051, 5.562, 8.943], [10.165, 6.702, 6.789], [6.602, 9.758, 5.902], [8.024, 2.151, 11.292], [1.216, 6.734, 6.35], [2.508, 1.273, 12.696], [5.926, 7.118, 9.699], [5.435, 8.664, 9.736], [2.69, 1.112, 6.506], [9.901, 4.201, 12.596], [2.778, 6.758, 12.012], [8.137, 9.569, 11.052], [3.841, 1.075, 10.397], [1.446, 0.118, 12.11], [8.066, 5.465, 8.94], [5.491, 5.062, 11.282], [8.186, 0.57, 11.732], [8.619, 6.443, 6.387], [5.19, 9.317, 8.274], [2.451, 5.576, 8.697], [8.099, 9.102, 6.053], [5.067, 4.427, 21.482], [3.597, 7.928, 22.869], [2.302, 2.681, 23.244], [4.566, 9.949, 15.844], [4.744, 9.677, 23.294], [6.357, 6.154, 19.581], [0.894, 4.784, 12.271], [7.596, 4.429, 21.292], [1.203, 8.131, 17.532], [6.184, 6.177, 21.772], [0.933, 2.68, 21.769], [1.194, 2.727, 19.572], [3.73, 6.161, 19.297], [1.452, 0.822, 17.672], [0.934, 9.679, 21.767], [10.019, 1.261, 14.688], [9.995, 2.677, 23.296], [2.663, 0.902, 19.257], [6.382, 7.95, 17.624], [2.302, 9.682, 23.241], [2.3, 6.183, 23.243], [3.597, 0.927, 22.872], [7.74, 4.595, 19.19], [3.685, 9.624, 19.339], [2.622, 4.487, 19.143], [-0.209, 10.103, 15.784], [3.803, 2.781, 19.497], [1.392, 4.423, 17.386], [5.243, 2.683, 17.996], [2.347, 7.929, 21.284], [1.171, 9.684, 19.644], [4.742, 6.177, 23.294], [8.835, 6.233, 19.408], [7.551, 6.18, 23.248], [6.709, 2.656, 19.539], [5.042, 9.617, 17.794], [-0.183, 4.43, 21.482], [6.405, 9.68, 19.595], [-0.182, 7.93, 21.481], [9.995, 9.679, 23.294], [8.848, 7.929, 22.874], [9.189, 3.886, 17.986], [2.848, 3.867, 14.912], [5.154, 6.249, 17.837], [3.869, 7.883, 17.526], [-0.098, 9.727, 17.931], [3.596, 4.427, 22.872], [7.597, 0.929, 21.29], [8.949, 9.621, 19.429], [7.553, 2.681, 23.249], [7.598, 7.928, 21.29], [0.23, 2.603, 17.786], [1.281, 6.148, 19.642], [6.184, 2.679, 21.774], [9.355, 1.166, 18.084], [0.717, 2.386, 15.827], [6.59, 4.504, 17.504], [2.347, 0.929, 21.286], [5.069, 0.929, 21.482], [8.85, 0.928, 22.873], [-0.182, 0.929, 21.478], [0.932, 6.181, 21.768], [2.474, 7.909, 19.099], [4.744, 2.678, 23.299], [6.185, 9.679, 21.772], [7.714, 0.739, 19.182], [5.071, 7.928, 21.481], [8.847, 4.428, 22.876], [7.553, 9.681, 23.247], [7.83, 7.943, 19.067], [2.344, 4.429, 21.288], [9.994, 6.179, 23.297], [8.116, 4.063, 15.573], [8.21, 1.783, 15.04], [3.73, 7.86, 15.178], [4.494, 4.308, 15.394], [-0.102, 7.804, 15.417], [5.119, 2.574, 15.88], [9.139, 8.11, 17.434], [4.891, 6.05, 15.8], [4.051, 4.323, 17.5], [2.962, 1.372, 15.781], [9.922, 5.517, 15.729], [4.527, 8.365, 13.2], [4.04, 1.059, 17.774], [6.534, 0.798, 17.543], [1.107, 4.789, 15.436], [-0.129, 6.135, 17.931], [1.75, 6.393, 15.114], [6.304, 0.748, 15.227]]}, "run_times": ["melt and quench of 2 cells with the learned potential PET-MAD, 64 runs (162 atoms): 3,599 to 6,695 s each on 4 vCPUs (AMD EPYC, Intel Xeon).", "r²SCAN relaxation, 128 runs (162 atoms): 122 to 796 s each on 16 vCPUs (AMD EPYC, Intel Xeon).", "HSE06 single point, 4 runs (162 atoms): 448 to 781 s each on 16 vCPUs (AMD EPYC, Intel Xeon)."]}